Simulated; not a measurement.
{"formula": "C22H20N4O6", "space_group": "P-1", "property": "Bader charges", "method": {"name": "r²SCAN+rVV10, with Bader's analysis of the density", "program": "our DFT code", "known_error": "In our tests on over 100 crystals, our DFT code's and VASP's mean charges of an element differed by 0.01 e in the median, and by about 0.3 e at most, in perchlorates, where our DFT code's match a calculation with all the electrons."}, "notes": ["Sites are numbered by element in the order of the structure's list, and are given only where an element's atoms differ by 0.05 e or more.", "A Bader charge is not an oxidation state: in a salt it's usually smaller, and in an alloy it also counts how the atoms share the space.", "Our own script averages the atoms' charges, and gives any maximum of the density on a bond between two like atoms of a non-metal or metalloid to those atoms.", "The remaining notes are on the crystal's structure and ground state.", "In a crystal of molecules, the gap in r²SCAN+rVV10 was typically 35 to 45% narrower than by G₀W₀ in our tests."], "values": {"mean_charges_e": {"C": 0.41, "H": 0.18, "O": -1.25, "N": -1.32}, "charges_of_unlike_sites_e": {"C1": -0.08, "C2": -0.11, "C3": -0.01, "C4": 1.69, "C5": 0.08, "C6": 0.55, "C7": -0.02, "C8": -0.02, "C9": 0.39, "C10": 0.54, "C11": 1.55, "H1": 0.04, "H2": 0.07, "H3": 0.64, "H4": 0.5, "H5": 0.12, "H6": 0.14, "H7": 0.03, "H8": 0.06, "H9": 0.12, "H10": 0.1}, "mean_basin_volumes_Å3": {"C": 9.3, "H": 5.1, "O": 17.7, "N": 14.4}}, "structure": {"cell": {"a": 5.176, "b": 7.214, "c": 13.807, "alpha": 91.84, "beta": 81.13, "gamma": 74.37}, "sites": [["C", "2i", 0.0203, 0.4775, 0.0457], ["C", "2i", 0.0575, 0.4359, 0.1283], ["C", "2i", 0.0664, 0.8777, 0.2559], ["C", "2i", 0.0759, 0.8084, 0.3574], ["C", "2i", 0.0899, 0.3855, 0.2245], ["C", "2i", 0.0974, 0.6212, 0.6059], ["C", "2i", 0.1318, 0.5584, 0.6979], ["C", "2i", 0.3401, 0.2745, 0.2453], ["C", "2i", 0.3394, 0.8099, 0.1884], ["C", "2i", 0.3532, 0.2181, 0.3397], ["C", "2i", 0.469, 0.0444, 0.952], ["H", "2i", -0.0072, 0.0354, 0.2623], ["H", "2i", 0.0874, 0.172, 0.7751], ["H", "2i", 0.1475, 0.1796, 0.515], ["H", "2i", 0.1556, 0.9153, 0.0648], ["H", "2i", 0.2639, 0.5839, 0.5441], ["H", "2i", 0.3288, 0.4686, 0.7078], ["H", "2i", 0.4019, 0.6523, 0.1761], ["H", "2i", 0.4963, 0.8508, 0.2214], ["H", "2i", 0.4605, 0.8729, 0.6413], ["H", "2i", 0.5184, 0.2291, 0.1884], ["O", "2i", 0.1567, 0.1201, 0.5825], ["O", "2i", 0.2517, 0.0534, 0.9235], ["O", "2i", 0.2765, 0.6969, 0.3801], ["N", "2i", 0.1385, 0.2667, 0.4124], ["N", "2i", 0.3274, 0.8956, 0.0952]], "relaxed_in": "r²SCAN+rVV10", "starting_structure": "a measured one from the Crystallography Open Database"}, "ground_state": {"method": "r²SCAN+rVV10", "program": "our DFT code", "energy_above_hull_meV_per_atom": 252, "magnetic_order": "none"}, "notes_on_the_results": {"notes": ["The basins leave out 4% of the cell, where the density is under 0.001 electrons per bohr³.", "The remaining notes are on the crystal's structure and ground state.", "Its volume ends 9% smaller and its cell's b ends 7% shorter than in the measured structure from which it began. The calculation leaves out thermal and zero-point expansion."]}, "run_times": {"this_property": ["Our DFT code, r²SCAN+rVV10 single point with Bader charges (52 atoms, 84 k-points): 64 s on 16 vCPUs (Intel Xeon)."]}}